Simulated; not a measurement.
{"formula": "ZrRu3B2", "space_group": "P6/mmm", "property": "optical response and colour of a metal", "method": {"name": "r²SCAN", "program": "dft", "known_error": "In our tests on 21 metals, its reflectance near 633 nm missed the measured one by 4 percentage points in the median, but by 19 to 28 in copper, TiN and AuAl₂, and in an earlier test by 38 in VN."}, "notes": ["The spectrum is that of independent particles, without local fields or spin–orbit coupling. The free electrons' damping isn't calculated, but taken as 0.1 eV. The transitions between bands are smeared by 0.1 eV, and their lifetimes, which would smooth peaks and dips, are left out.", "A reflectance is a flat surface's at normal incidence, and the colour is that of its mirror reflection in daylight. They and ε are means over polarisations. The film is free-standing and has that mean ε, and the sunlight is AM1.5G. The sphere is far smaller than the wavelength, and a value for a range is a mean over photon energy. The dip is the lowest clear local minimum from 390 to 750 nm, and its place is only rough.", "These are the figures of the magnetic order that is given, and can change much with that order. The plasma energy and colour can be far off if the moments are false.", "The lowest plasmon is taken as the first energy at which ε₁ rises through zero with an ε₂ under 2, or under 5 if that zero is sharp. The strongest peak of energy loss can lie far higher. Over 8 eV ε₁ often grazes zero, so the plasmon can be many eV wide, and another zero could have counted. Its energy hasn't been tested against measurement."], "caution": "The crystal's structure or ground state is in some doubt; see the notes after the results.", "values": {"unscreened_plasma_energy_of_free_electrons_eV": 5.05, "least_unscreened_plasma_energy_over_polarisations_eV": 4.08, "polarisation_of_plasmon_and_onset": "along c", "lowest_plasmon_eV": 9.92, "interband_onset_eV": null, "reflectance_percent": {"450 nm": 50, "550 nm": 53, "633 nm": 45, "650 nm": 44}, "permittivity_at_633_nm": {"ε1": 8.2, "ε2": 16}, "dip_in_reflectance": {"wavelength_nm": 650, "reflectance_percent": 44}, "interband_ε2": {"0.5 eV": 34, "0.75 eV": 26, "1 eV": 28, "1.25 eV": 29, "1.5 eV": 28, "2 eV": 17, "3 eV": 20, "5 eV": 9.4}, "colour_CIELAB": {"L*": 77, "a*": -5, "b*": 1, "C*": 5}, "sunlight_absorbed_by_an_opaque_piece_percent": 42, "daylight_through_a_10_nm_film_percent": 21, "width_of_hyperbolic_range_eV": 0.0, "absorption_of_a_small_sphere_in_water_um2_per_um3": {"400 to 700 nm": 12, "700 to 1350 nm": 5.8}, "mean_interband_ε2_from_800_to_2500_nm": 28}, "structure": {"cell": {"a": 5.415, "c": 2.969}, "sites": [["Zr", "1a", 0, 0, 0], ["Ru", "3g", 0.5, 0, 0.5], ["B", "2c", "1/3", "2/3", 0]], "relaxed_in": "r²SCAN", "starting_structure": "a calculated one from the Alexandria database"}, "ground_state": {"method": "r²SCAN", "program": "dft", "energy_above_hull_meV_per_atom": 51, "magnetic_order": "antiferromagnetic", "kind_of_order_is_decided_in_this_method": false}, "notes_on_the_results": {"notes": ["The free electrons' plasma energy is 5.05 eV (4.1 across c and 6.5 along c). The plasmon is given for light polarised along c, where the crystal conducts best. That polarisation's ε₁ first rises through zero at 1.61 eV, but with an ε₂ of 6.6 that is too damped to count as a plasmon. The lowest zero that is sharp, or has little loss, is the plasmon at 9.92 eV.", "Up to 8 eV, the mean ε₂ of the transitions between bands has a local peak of 24 at 2.2 eV. For light polarised along c, the ε₂ of the transitions between bands is already over 1 at 0.3 eV, the lowest energy that is looked at, so no onset is given. A clear window, in which it stays under 1 just above the plasmon, is looked for only where the plasmon lies under 5 eV.", "At 633 nm, depending on the polarisation, it reflects 44% across c and 47% along c, a contrast of 3 points.", "Between 0.5 and 5 eV, a small sphere of it in water absorbs with its most prominent peak at 1.54 eV, where its cross-section for each volume is 11 μm² per μm³ and ε is −3.2 + 6.5i for the polarisation that absorbs most. By 5 eV that cross-section has risen further, to 60. The sphere's plasmon needs ε₁ near −3.5 and a small ε₂.", "From 3.40 eV to 4.84 eV, ε₁ is negative for one polarisation and positive for another, and that is the widest of several such stretches. But to count as hyperbolic it has to be larger in size than ε₂ in both, and no such range is 0.05 eV wide. Within that stretch it comes nearest at 3.72 eV, where ε is −3.4 + 15i across c and 5.1 + 10i along c.", "The remaining notes are on the crystal's structure and ground state.", "The magnetic order is undecided, since the lowest states are too close to rank with confidence. DFT often gives a metal weak moments that the real one lacks, so this one's may not be real."]}, "run_times": {"this_property": ["r²SCAN single point with independent-particle optics (12 atoms, 850 k-points, 158 bands, k·p interpolation between the k-points, spin-polarised): 2.0 min on 16 vCPUs (AMD EPYC)."]}}